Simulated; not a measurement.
{"formula": "TiO", "space_group": "P-62m", "property": "shifts of the vibrations at Γ with pressure", "method": {"name": "harmonic modes at Γ, from force constants by displacements in r²SCAN+U, in cells with 2% less and more volume, with the shape and atoms relaxed, in the same magnetic order", "program": "The DFT code, with our own scripts for the modes and their slopes", "known_error": "In our only test on a metal, Sb, the slope was nearly twice the measured one, while in 14 insulators without moments, half of 62 measured slopes, all under 10 cm⁻¹ per GPa, were met within 0.4."}, "notes": ["A Grüneisen parameter is −d ln ν/d ln V, and a slope is that times the frequency over the bulk modulus, both at zero pressure and 0 K.", "In our tests, two codes' Grüneisen parameters differed by up to 0.15 for lines above 170 cm⁻¹, and mostly by up to 0.4 for those from 90 to 150, and none under 90 was compared.", "The k-points can move a metal's low modes far: in our tests a denser mesh raised one by half in one metal, and made a large imaginary one real in another.", "The remaining notes are on the crystal's structure and ground state.", "r²SCAN+U can choose the wrong magnetic order, or give one to a crystal that really has none.", "A U can give moments to a compound with one d electron that really has none, as it does the metal SrVO₃, and VO₂, whose ions really pair."], "caution": "Some of these results are doubtful; see the notes after them.", "values": {"highest_mode_slope_cm-1_per_GPa": 4.6, "highest_mode_gruneisen_parameter": 1.53, "least_gruneisen_parameter_of_modes_from_50_cm-1": 0.9, "modes": [{"frequency_cm-1": 241, "symmetry": "A2″", "allowed_in": "infrared", "gruneisen_parameter": 0.9, "slope_cm-1_per_GPa": 1.1, "kinetic_energy_and_motion": "Ti 98%"}, {"frequency_cm-1": 268, "symmetry": "E′", "allowed_in": "Raman and infrared", "gruneisen_parameter": 2.18, "slope_cm-1_per_GPa": 3.1, "kinetic_energy_and_motion": "Ti 89%"}, {"frequency_cm-1": 324, "symmetry": "A1″", "allowed_in": "neither Raman nor infrared", "gruneisen_parameter": 2.14, "slope_cm-1_per_GPa": 3.6, "kinetic_energy_and_motion": "Ti 100%"}, {"frequency_cm-1": 353, "symmetry": "E′", "allowed_in": "Raman and infrared", "gruneisen_parameter": 1.5, "slope_cm-1_per_GPa": 2.8, "kinetic_energy_and_motion": "Ti 99%"}, {"frequency_cm-1": 453, "symmetry": "E″", "allowed_in": "Raman", "gruneisen_parameter": 1.87, "slope_cm-1_per_GPa": 4.5, "kinetic_energy_and_motion": "O 100%; stretches Ti–O"}, {"frequency_cm-1": 477, "symmetry": "E′", "allowed_in": "Raman and infrared", "gruneisen_parameter": 1.98, "slope_cm-1_per_GPa": 5.0, "kinetic_energy_and_motion": "O 81%, Ti 19%; stretches Ti–O"}, {"frequency_cm-1": 492, "symmetry": "A1′", "allowed_in": "Raman", "gruneisen_parameter": 1.11, "slope_cm-1_per_GPa": 2.9, "kinetic_energy_and_motion": "O 100%"}, {"frequency_cm-1": 532, "symmetry": "A2′", "allowed_in": "neither Raman nor infrared", "gruneisen_parameter": 1.92, "slope_cm-1_per_GPa": 5.3, "kinetic_energy_and_motion": "O 100%; stretches Ti–O"}, {"frequency_cm-1": 551, "symmetry": "A2″", "allowed_in": "infrared", "gruneisen_parameter": 1.86, "slope_cm-1_per_GPa": 5.4, "kinetic_energy_and_motion": "O 73%, Ti 27%; stretches Ti–O"}, {"frequency_cm-1": 568, "symmetry": "E′", "allowed_in": "Raman and infrared", "gruneisen_parameter": 1.53, "slope_cm-1_per_GPa": 4.6, "kinetic_energy_and_motion": "O 82%, Ti 18%; stretches Ti–O"}], "bulk_modulus_GPa": 190, "percent_change_of_axes_for_1_percent_of_volume": {"a": 0.33, "c": 0.34}}, "structure": {"cell": {"a": 5.009, "c": 2.893}, "sites": [["Ti", "1a", 0, 0, 0], ["Ti", "2d", "1/3", "2/3", 0.5], ["O", "3f", 0.3917, 0, 0]], "relaxed_in": "r²SCAN+U (U = 1.4 eV on Ti)", "starting_structure": "a calculated one from the Materials Project"}, "ground_state": {"method": "r²SCAN+U", "program": "dft", "energy_above_hull_meV_per_atom": 13, "magnetic_order": "antiferromagnetic"}, "notes_on_the_results": {"notes": ["If it's really a metal, free electrons largely hide the infrared lines.", "A separate calculation of its harmonic spectrum, by frozen waves, found no imaginary mode at its own wavevectors.", "The remaining notes are on the crystal's structure and ground state.", "The lowest calculated mixture of competing phases rests on the fitted energy of Ti, with which that metal's compounds are usually off by 0.1 eV for each of its atoms, and seldom by over 0.3. Alloys and other metal-rich compounds of Ti are left out in r²SCAN+U, and one of them might lower the mixture.", "The crystal comes out as a metal with its U, which suits insulators: a U favours moments, and an order of charges or orbitals that would open a gap can be missed."]}, "run_times": {"this_property": ["r²SCAN+U relaxation in a fixed cell, 5 runs (12 atoms, 900 k-points, spin-polarised): from 17 s to 33 s (both of those: 3 steps) on 16 vCPUs (AMD EPYC), summing to 1.9 min.", "r²SCAN+U finite-difference Γ-point phonons with their ground state, 3 runs (12 atoms, 900 k-points, spin-polarised): 11 to 12 min each on 16 vCPUs (AMD EPYC), summing to 35 min.", "Together these used 9.8 vCPU-hours."]}}